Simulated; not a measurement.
{"series": "Capture at the (+3/+2) level of interstitials in α-quartz SiO₂", "what_changes": "the atom that is put in", "about": "These values are gathered from the members' own records, and the series may have further members that aren't given here. A pair of members is compared in the methods that have both. The methods disagree on it if two put it in opposite orders, each by more than any stated margin, and it's otherwise too close to tell if one is within that margin. Signs are counted likewise. A percentage is null where the mean size is within the margin. Agreement between methods doesn't show that they're right.", "quantities": [{"quantity": "the level above the valence band, in eV", "methods_and_checks": ["DFT, in supercells of 120 to 224 sites, with the screened hybrid HSE06, r²SCAN with 1/ε∞ of exact exchange (DD-r²SCAN), the middle-range hybrid HISS and plain r²SCAN. Each has its own band edges and its own curves, along the line between the two charges' minima. A small v is a vacancy. HSE06's levels passed their lab check, missing 55 measured ones, mostly in Si, Ge and GaN, by 0.13 eV on average (10% of the gap), while HISS's and r²SCAN's failed it. HSE06's differences within a host missed by 0.14 eV, nearly their own mean size, its only three in oxides were about 0.4 eV too shallow, and no gate oxide or silicon nitride was checked."], "members": [{"member": "B_i", "note": "+2 is never the stable charge. Its own record has further notes.", "HSE06": 3.5, "DD-r²SCAN": 5.14, "HISS": 4.25, "r²SCAN": 2.49}, {"member": "Si_i", "note": "+3 is never the stable charge. Its own record has further notes.", "HSE06": 1.54, "DD-r²SCAN": 3.15, "HISS": 2.12, "r²SCAN": 0.83}, {"member": "Ir_i", "note": "Its own record has further notes. It's outside the gap in r²SCAN.", "HSE06": 0.34, "DD-r²SCAN": 1.65, "HISS": 0.91, "r²SCAN": -0.49}], "agreement": {"margin": 0.03, "all methods": {"on_each_member's_sign": {"agree": 2, "disagree": 1}, "on_each_pair's_order": {"agree": 3, "disagree": 0}}, "DD-r²SCAN against HSE06": {"on_each_member's_sign": {"agree": 3, "disagree": 0}, "on_each_pair's_order": {"agree": 3, "disagree": 0}, "mean_difference": 1.52, "mean_absolute_difference_as_percent_of_the_mean_size": 84.8, "mean_absolute_difference_in_changes_between_members_as_percent_of_their_mean_size": 10.4}, "HISS against HSE06": {"on_each_member's_sign": {"agree": 3, "disagree": 0}, "on_each_pair's_order": {"agree": 3, "disagree": 0}, "mean_difference": 0.633, "mean_absolute_difference_as_percent_of_the_mean_size": 35.3, "mean_absolute_difference_in_changes_between_members_as_percent_of_their_mean_size": 5.7}, "r²SCAN against HSE06": {"on_each_member's_sign": {"agree": 2, "disagree": 1}, "on_each_pair's_order": {"agree": 3, "disagree": 0}, "mean_difference": -0.85, "mean_absolute_difference_as_percent_of_the_mean_size": 47.4, "mean_absolute_difference_in_changes_between_members_as_percent_of_their_mean_size": 9.5}}}, {"quantity": "the mean of the two charges' relaxation energies, in eV", "methods_and_checks": ["DFT, in supercells of 120 to 224 sites, with the screened hybrid HSE06, r²SCAN with 1/ε∞ of exact exchange (DD-r²SCAN), the middle-range hybrid HISS and plain r²SCAN. Each has its own band edges and its own curves, along the line between the two charges' minima. A small v is a vacancy. These missed their lab check: 20 in HSE06, mostly in GaN, were too large by 0.17 eV on average (53% of their mean), as an offset and not a factor, though changes within a host were good to 28%."], "members": [{"member": "B_i", "note": "+2 is never the stable charge. Its own record has further notes. HSE06's, DD-r²SCAN's, HISS's and r²SCAN's rest on an extended curve.", "HSE06": 3.4, "DD-r²SCAN": 3.82, "HISS": 3.74, "r²SCAN": 3.22}, {"member": "Si_i", "note": "+3 is never the stable charge. Its own record has further notes.", "HSE06": 1.81, "DD-r²SCAN": 1.95, "HISS": 1.93, "r²SCAN": 1.76}, {"member": "Ir_i", "note": "Its own record has further notes.", "HSE06": 1.67, "DD-r²SCAN": 1.82, "HISS": 1.79, "r²SCAN": 1.47}], "agreement": {"margin": 0.03, "all methods": {"on_each_member's_sign": {"agree": 3, "disagree": 0}, "on_each_pair's_order": {"agree": 3, "disagree": 0}}, "DD-r²SCAN against HSE06": {"on_each_member's_sign": {"agree": 3, "disagree": 0}, "on_each_pair's_order": {"agree": 3, "disagree": 0}, "mean_difference": 0.237, "mean_absolute_difference_as_percent_of_the_mean_size": 10.3, "mean_absolute_difference_in_changes_between_members_as_percent_of_their_mean_size": 16.2}, "HISS against HSE06": {"on_each_member's_sign": {"agree": 3, "disagree": 0}, "on_each_pair's_order": {"agree": 3, "disagree": 0}, "mean_difference": 0.193, "mean_absolute_difference_as_percent_of_the_mean_size": 8.4, "mean_absolute_difference_in_changes_between_members_as_percent_of_their_mean_size": 12.7}, "r²SCAN against HSE06": {"on_each_member's_sign": {"agree": 3, "disagree": 0}, "on_each_pair's_order": {"agree": 3, "disagree": 0}, "mean_difference": -0.143, "mean_absolute_difference_as_percent_of_the_mean_size": 6.2, "mean_absolute_difference_in_changes_between_members_as_percent_of_their_mean_size": 8.7}}}, {"quantity": "the classical barrier to capturing a hole, in eV, where the level is in the gap and the curves give one under 2.5", "methods_and_checks": ["DFT, in supercells of 120 to 224 sites, with the screened hybrid HSE06, r²SCAN with 1/ε∞ of exact exchange (DD-r²SCAN), the middle-range hybrid HISS and plain r²SCAN. Each has its own band edges and its own curves, along the line between the two charges' minima. A small v is a vacancy. These missed their lab check: half of 16 in HSE06 were 0.12 to 2.3 eV where the measured activation energy is under 0.09, so a high one doesn't show that the real capture is slow."], "members": [{"member": "B_i", "note": "+2 is never the stable charge. Its own record has further notes.", "HSE06": 0.0, "HISS": 0.04}, {"member": "Si_i", "note": "+3 is never the stable charge. Its own record has further notes.", "HSE06": 0.02, "HISS": 0.0}, {"member": "Ir_i", "note": "Its own record has further notes.", "DD-r²SCAN": 0.0}]}]}